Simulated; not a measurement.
{"formula": "Fe4Al3Ge", "space_group": "P4/mmm", "property": "a calculation that gave no result", "of": {"calculation": "small strains"}, "method": {"name": "small strains, for the crystal as relaxed in r²SCAN", "program": "The DFT code for the ground state"}, "notes": ["The remaining notes are on the crystal's structure and ground state.", "r²SCAN puts the magnetic metals Cr, Fe and Co too low in energy beside many of their compounds, so one that has been made can seem unstable, most of all where that element is among its competing phases.", "r²SCAN can give a metal moments that are too large, or that the real one lacks, and can choose the wrong order."], "caution": "The crystal's structure or ground state is in some doubt; see the notes after the results.", "structure": {"cell": {"a": 2.907, "c": 11.659}, "sites": [["Fe", "2g", 0, 0, 0.1275], ["Fe", "2g", 0, 0, 0.3824], ["Al", "1c", 0.5, 0.5, 0], ["Al", "2h", 0.5, 0.5, 0.2543], ["Ge", "1d", 0.5, 0.5, 0.5]], "relaxed_in": "r²SCAN", "starting_structure": "a calculated one from the Alexandria database"}, "ground_state": {"method": "r²SCAN", "program": "dft", "energy_above_hull_meV_per_atom": 127, "magnetic_order": "antiferromagnetic"}, "notes_on_the_results": {"notes": ["A strained cell's electrons did not reach self-consistency.", "The remaining notes are on the crystal's structure and ground state.", "Another structure of this formula, one from our own calculations in space group I4/mmm, lies 21 meV per atom below the crystal.", "In its magnetic order, a distortion strains the crystal by up to 2.2%, which is averaged out in the structure that is given."]}, "run_times": {"this_calculation": ["r²SCAN relaxation in a fixed cell for the elastic constants, 4 runs (16 atoms, 1,518 k-points, spin-polarised): from 16 min to 48 min (both of those: 5 steps) on 16 vCPUs (AMD EPYC), summing to 1.8 h.", "r²SCAN relaxation in a fixed cell for the elastic constants, with its SCF unconverged, 5 runs (16 atoms, 1,518 k-points, spin-polarised): from 17 min to 33 min on 16 vCPUs (AMD EPYC), summing to 2.1 h.", "Together these used 62 vCPU-hours."]}}